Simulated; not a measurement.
{"formula": "Ti2MnRh9", "space_group": "P4/mmm", "property": "electric field gradients and quadrupole couplings", "method": {"name": "r²SCAN", "program": "dft", "known_error": "In our tests on 74 crystals, none a known magnet or with a U, 83 quadrupole couplings lay typically 10% from the measured ones, but small ones can be far off, and in four salts with nearly degenerate d orbitals Fe's Mössbauer splittings were mostly 1.6 to 3 times too large."}, "notes": ["The gradients are for atoms at rest. Vzz is the tensor's principal value of largest size. A coupling is the size of eQVzz/h, for the isotope's tabulated quadrupole moment Q (Stone, IAEA, INDC(NDS)-0833, 2021). A site's number counts its element's sites in the structure's order.", "The remaining notes are on the crystal's structure and ground state.", "r²SCAN can give a metal moments that are too large, or that the real one lacks, and can choose the wrong order."], "caution": "Some of these results are doubtful; see the notes after them.", "structure": {"cell": {"a": 3.814, "c": 11.443}, "sites": [["Ti", "2g", 0, 0, 0.3326], ["Mn", "1a", 0, 0, 0], ["Rh", "1c", 0.5, 0.5, 0], ["Rh", "2e", 0, 0.5, 0.5], ["Rh", "2h", 0.5, 0.5, 0.3334], ["Rh", "4i", 0, 0.5, 0.1661]], "relaxed_in": "r²SCAN", "starting_structure": "a calculated one from the Alexandria database"}, "values": {"sites": {"Ti": {"Vzz_1e21_V_per_m2": -0.33, "asymmetry": 0.09, "isotope": "49Ti", "quadrupole_coupling_size_MHz": 1.98, "highest_NQR_line_MHz": 0.424}, "Mn": {"Vzz_1e21_V_per_m2": 0.75, "asymmetry": 0.78, "Vzz_axis": "along c", "isotope": "55Mn", "quadrupole_coupling_size_MHz": 6.02, "highest_NQR_line_MHz": 1.65}, "Rh1": {"Vzz_1e21_V_per_m2": -1.24, "asymmetry": 0.24}, "Rh2": {"Vzz_1e21_V_per_m2": -3.91, "asymmetry": 0.29}, "Rh3": {"Vzz_1e21_V_per_m2": -4.67, "asymmetry": 0.03}, "Rh4": {"Vzz_1e21_V_per_m2": -2.45, "asymmetry": 0.52}}}, "ground_state": {"method": "r²SCAN", "program": "dft", "energy_above_hull_meV_per_atom": 0, "magnetic_order": "antiferromagnetic", "kind_of_order_is_decided_in_this_method": false}, "notes_on_the_results": {"notes": ["At Mn, a coarser mesh of k-points changes the gradient by 7%.", "By Löwdin's projections, Mn's d orbitals hold 5.51 electrons, and dxy + dx²−y² − (dxz + dyz)/2 − dz² is +0.03, with z along the axis of Vzz. These counts move charge from anions to cations, so they compare only between sites with like neighbours, and to about 0.03 electron. A positive imbalance makes Vzz more positive, but uneven p orbitals, which aren't counted, often outweigh it.", "At Ti, Rh1, Rh2, Rh3 and Rh4, a coarser mesh of k-points may change the gradient by up to a quarter, or by 0.04 × 10²¹ V/m² where it is small.", "The gradients are those of the magnetic state, whose order, uneven filling of the orbitals or slight distortion can give a site a gradient or an asymmetry that the structure's symmetry forbids. Where it makes a site's atoms differ, the largest is given. Vzz runs from −3.91 to −3.66 at Rh2 and from −2.45 to −2.25 at Rh4. An NQR line leaves out the hyperfine field of that order, which would split it.", "The remaining notes are on the crystal's structure and ground state.", "The magnetic order is undecided, since the lowest states are too close to rank with confidence."]}, "run_times": {"this_property": ["r²SCAN single point with electric field gradients, 2 runs (24 atoms, spin-polarised): 82 s (270 k-points) and 2.8 min (528 k-points) on 16 vCPUs (AMD EPYC).", "r²SCAN single point (24 atoms, 400 k-points, spin-polarised): 3.8 min on 16 vCPUs (Intel Xeon).", "Together these used 2.1 vCPU-hours."]}}